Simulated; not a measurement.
{"formula": "CuPO3", "space_group": "R-3", "property": "Seebeck coefficient against doping and temperature", "of": {"carriers": "electrons"}, "method": {"name": "Boltzmann equation at a constant relaxation time, on HSE06's bands with spin–orbit coupling, as our own script fitted them to its levels and r²SCAN's", "program": "The DFT code and BoltzTraP2 26.3.1", "known_error": "In our only tests with gaps over 1 eV in r²SCAN, on three oxides and TiCoSb, whose gaps reach 2.2 eV, it fell short of all 14 measured coefficients, typically by a third. Our checks add no k-points between the lines that a note describes, so a value can occasionally be off by several times what they show, above all where many bands cross near an edge, as in a supercell."}, "notes": ["Each mass is that of one parabolic band with as many electrons and the same conductivity or Seebeck coefficient.", "The values without an axis are for grains of all orientations side by side.", "While one sign of carrier conducts, the coefficient depends on how the relaxation time changes with energy, and not on its length. The second set of values has scattering in proportion to the density of states, which in doped crystals missed measurements by more, nearly always falling short, and sometimes had the wrong sign.", "The highest power factor is sought among the dopings of 10¹⁷ to 10²¹ per cm³ that give the coefficient the carriers' own sign, and leave the Fermi level within 0.5 eV of the gap.", "Doping only moves the Fermi level in the static crystal's bands, which is crude at 10²¹ per cm³. Phonon drag and polarons are left out, and whether the crystal can be so doped or so heated isn't calculated.", "The remaining notes are on the crystal's structure and ground state.", "r²SCAN binds monovalent Cu in oxides too weakly against divalent Cu and the metal, by about 0.1 eV for each Cu atom in our test against measurement. So it makes Cu₂O unstable against CuO and Cu, though the real one is stable.", "r²SCAN puts Cu's and Ag's filled d levels too high, so such a compound's gap is typically 0.8 to 1.5 eV too narrow, and can close."], "values": {"net_doping_per_cm3": [1e+18, 1e+19, 1e+20, 1e+21], "seebeck_coefficient_microvolt_per_K": {"300 K": [-474, -279, -110, -23], "600 K": [-564, -367, -180, -41], "900 K": [-615, -417, -224, -58]}, "seebeck_coefficient_with_scattering_by_density_of_states_microvolt_per_K": {"300 K": [-426, -233, -75, 0], "600 K": [-513, -317, -134, -5], "900 K": [-562, -364, -174, -16]}, "seebeck_coefficient_by_axis_microvolt_per_K": {"a": {"300 K": [-473, -278, -110, -20], "600 K": [-563, -366, -179, -32], "900 K": [-611, -414, -220, -45]}, "c": {"300 K": [-474, -279, -111, -30], "600 K": [-567, -370, -184, -61], "900 K": [-624, -426, -235, -86]}}, "conductivity_over_relaxation_time_1e18_per_ohm_m_s": {"300 K": [0.032, 0.32, 3.1, 23], "600 K": [0.03, 0.3, 2.9, 21], "900 K": [0.028, 0.28, 2.7, 19]}, "conductivity_over_relaxation_time_by_axis_1e18_per_ohm_m_s": {"a": {"300 K": [0.035, 0.35, 3.4, 24], "600 K": [0.033, 0.33, 3.2, 22], "900 K": [0.03, 0.3, 2.9, 20]}, "c": {"300 K": [0.026, 0.26, 2.5, 20], "600 K": [0.024, 0.24, 2.4, 20], "900 K": [0.023, 0.23, 2.3, 19]}}, "fermi_level_above_the_conduction_band_bottom_eV": {"300 K": [-0.08, -0.01, 0.08, 0.36], "600 K": [-0.21, -0.09, 0.05, 0.35], "900 K": [-0.37, -0.19, 0.01, 0.33]}, "conductivity_mass_in_electron_masses": {"300 K": [0.88, 0.88, 0.92, 1.2], "600 K": [0.94, 0.94, 0.97, 1.3], "900 K": [1.0, 1.0, 1.1, 1.5]}, "seebeck_mass_in_electron_masses": {"300 K": [0.86, 0.86, 0.87, 0.78], "600 K": [0.87, 0.87, 0.87, 0.69], "900 K": [0.85, 0.85, 0.85, 0.66]}, "highest_power_factor_over_relaxation_time_1e10_W_per_m_K2_s": {"300 K": 3.8, "600 K": 9.8, "900 K": 15}, "doping_at_that_power_factor_per_cm3": {"300 K": 7e+19, "600 K": 2e+20, "900 K": 2e+20}, "seebeck_coefficient_at_that_power_factor_microvolt_per_K": {"300 K": -134, "600 K": -145, "900 K": -162}, "gap_of_these_bands_eV": 3.58}, "structure": {"cell": {"a": 16.677, "c": 5.736}, "sites": [["Cu", "18f", 0.0237, 0.4109, 0.0196], ["P", "18f", 0.0514, 0.8511, 0.9883], ["O", "18f", 0.0404, 0.8002, 0.7665], ["O", "18f", 0.0422, 0.1541, 0.9279], ["O", "18f", 0.0718, 0.5746, 0.8629]], "relaxed_in": "r²SCAN", "starting_structure": "a calculated one from the Alexandria database"}, "ground_state": {"method": "r²SCAN", "program": "dft", "energy_above_hull_meV_per_atom": 73, "magnetic_order": "none"}, "notes_on_the_results": {"notes": ["The bands are r²SCAN's, corrected by a fit to HSE06's own levels at 34 k-points. Near the edges the fit misses a point that is left out of it by about 3 meV, on average.", "The bands have a gap of 3.58 eV, against a gap of 2.23 eV in r²SCAN with spin–orbit coupling.", "Within 0.3 eV of their bottom, the conduction bands have minima at Γ (one valley).", "The sums count the calculated bands' states within 1.2 eV of the band edges, with BoltzTraP2's limit on the Fermi function's argument (fd._FD_XMAX) set to 60. For the second set, our script finds the mean squared velocity at each energy in bins of 0.005 meV, on up to eight randomly shifted k-meshes.", "BoltzTraP2 interpolated the bands from 278 k-points that symmetry leaves distinct, and misses further points near the edges by about 1 meV. The crystal's lattice planes lie up to 8.3 Å apart, so each k-point near a band edge was put on a line of 16 across the zone, at right angles to those planes. As a check, the sums were repeated with lines of half as many, with other random shifts. That changes the given tables of Seebeck coefficients and conductivities by 1% or less, with a coefficient's size taken as at least 86 μV/K and at most 500."]}, "run_times": {"this_property": ["r²SCAN+SOC single point with band energies, 4 runs (30 atoms, 28 k-points): from 23 s (bands at 40 k-points) to 79 s (bands at 22 k-points) on 16 vCPUs, summing to 3.4 min.", "Gaussian-process model of a hybrid's correction to the bands, 3 runs: 1 s each on 4 vCPUs, summing to 3 s.", "HSE06+SOC single point with band energies, 4 runs (30 atoms, 7 k-points, light settings): from 1.9 min (bands at 6 k-points) to 4.2 min (bands at 9 k-points) on 32 vCPUs (Intel Xeon), summing to 13 min.", "r²SCAN+SOC single point with band energies, 4 runs (30 atoms, 28 k-points): from 64 s (bands at 56 k-points) to 2.6 min (bands at 55 k-points) on 16 vCPUs (Intel Xeon), summing to 6.2 min.", "BoltzTraP2, band interpolation and Boltzmann transport, 2 runs (30 atoms, 12 bands): 11 s (106 irreducible k-points) and 12 s (278 irreducible k-points) on 4 vCPUs (AMD EPYC).", "BoltzTraP2, band interpolation and search for valleys (30 atoms, 12 bands, 63 irreducible k-points): 3 s on 4 vCPUs (AMD EPYC).", "Together these used 9.6 vCPU-hours."]}}